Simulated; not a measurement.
{"formula": "CaThSi2O7", "space_group": "C2", "property": "spin–orbit splittings at the band edges", "method": {"name": "r²SCAN with spin–orbit coupling", "program": "dft", "known_error": "In our tests on 11 semiconductors with no atom heavier than tellurium, r²SCAN's split-off energies were typically 5% under the measured ones (in Carrier and Wei, arXiv:cond-mat/0403409), while its gaps are usually too narrow, and its spin splittings have had only one test against measurement (Sakano et al., arXiv:1205.3005)."}, "notes": ["The bands, and so the gap, were made self-consistent with spin–orbit coupling, with no atom moved.", "Coordinates of k are in the reciprocal axes of the conventional cell.", "The remaining notes are on the crystal's structure and ground state.", "The gap in r²SCAN is typically 20 to 30% too narrow, by our tests."], "values": {"r²SCAN_gap_without_the_coupling_eV": 5.25, "r²SCAN_gap_with_the_coupling_eV": 5.24, "valence_top_at": "near k = (0.29, 0, −0.1)", "conduction_bottom_at": "near k = (0.01, 0.01, −0.01)", "valence_spin_splitting_meV": 100, "conduction_spin_splitting_meV": 5, "conduction_spin_splitting_coefficient_α_eV_Å": 0.18}, "structure": {"cell": {"a": 7.049, "b": 9.202, "c": 4.781, "beta": 101.44}, "sites": [["Ca", "2a", 0, 0, 0], ["Th", "2a", 0, 0.6111, 0], ["Si", "4c", 0.2144, 0.3033, 0.4159], ["O", "2b", 0, 0.3031, 0.5], ["O", "4c", 0.1279, 0.8023, 0.2861], ["O", "4c", 0.2297, 0.4491, 0.228], ["O", "4c", 0.24, 0.1581, 0.2308]], "relaxed_in": "r²SCAN", "starting_structure": "a calculated one from the Alexandria database"}, "ground_state": {"method": "r²SCAN", "program": "dft", "energy_above_hull_meV_per_atom": 46, "magnetic_order": "none"}, "notes_on_the_results": {"notes": ["Without the coupling, neither edge is a threefold level that lies clear of the other bands, so no split-off energy is given.", "Spins at the valence edge: the band's two branches lie 103 meV apart, with their spins along [1 0 3]. The edge is a valley away from the k-points at which time reversal makes them meet, so it has no linear coefficient. Of such points the band comes nearest to the edge at the zone-boundary point k = (0, 0, 0.5), 12 meV lower, near which its branches part by 2αk, with α of 0.14 eV Å along [0 0 1] and next to nothing across it.", "Spins at the conduction edge: the band's two branches lie 5.4 meV apart. The edge lies 0.017 Å⁻¹ from Γ, where time reversal makes them meet, and under 1 meV lower than the band there. Near Γ they part by 2αk, with a linear coefficient α of 0.18 eV Å roughly along [1 0 −3], 0.09 roughly along [3 0 2], and next to nothing at right angles to both. The spins circle round the point at right angles to k, in Rashba's pattern. Their component along any one axis makes up at most 77% of their squared length, with each direction of k weighted by its splitting squared. Rashba's pattern makes up 88% of the spins' squared length, with the same weights."]}, "run_times": {"this_property": ["r²SCAN+SOC single point with band energies (11 atoms, 75 k-points, with a search for the band edges over many further k-points): 17 s on 16 vCPUs (Intel Xeon)."]}}